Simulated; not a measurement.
{"formula": "Ru2HfGa", "space_group": "P4/mmm", "property": "Bader charges", "method": {"name": "r²SCAN, with Bader's analysis of the density", "program": "our DFT code", "known_error": "In our tests on over 100 crystals, our DFT code's and VASP's mean charges of an element differed by 0.01 e in the median, and by about 0.3 e at most, in perchlorates, where our DFT code's match a calculation with all the electrons."}, "notes": ["A Bader charge is not an oxidation state: in a salt it's usually smaller, and in an alloy it also counts how the atoms share the space.", "Our own script averages the atoms' charges, and gives any maximum of the density on a bond between two like atoms of a non-metal or metalloid to those atoms.", "Electrons between the atoms, as in an electride, count as an atom's unless the density has a maximum there.", "The values leave out spin–orbit coupling."], "values": {"mean_charges_e": {"Ru": -0.99, "Hf": 1.61, "Ga": 0.37}, "mean_basin_volumes_Å3": {"Ru": 18.2, "Hf": 12.2, "Ga": 12.1}}, "structure": {"cell": {"a": 3.16, "c": 6.084}, "sites": [["Ru", "2g", 0, 0, 0.266], ["Hf", "1c", 0.5, 0.5, 0], ["Ga", "1d", 0.5, 0.5, 0.5]], "relaxed_in": "r²SCAN", "starting_structure": "a calculated one from the Open Quantum Materials Database"}, "ground_state": {"method": "r²SCAN", "program": "our DFT code", "energy_above_hull_meV_per_atom": 16, "magnetic_order": "none"}, "run_times": {"this_property": ["Our DFT code, r²SCAN single point with Bader charges (4 atoms, 3,388 k-points): 33 s on 4 vCPUs (Intel Xeon)."]}}